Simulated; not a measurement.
{"formula": "LaNi2Al2", "space_group": "P4/nmm", "property": "plasma frequency and Fermi velocity", "method": {"name": "r²SCAN", "program": "The DFT code and BoltzTraP2 26.3.1", "known_error": "In our tests on 28 metals, its plasma frequencies missed the measured ones by 13% in the median and were mostly too high, most of all in the magnets Fe and FeSn, at 1.7 and 2.6 times the measured."}, "notes": ["BoltzTraP2 interpolated the bands from 288 irreducible k-points. The sums over the Fermi surface are at 300 K, without spin–orbit coupling. The plasma frequency is Drude's, unscreened. All electrons are taken to have one mean free path λ, which isn't calculated. Correlations that make electrons heavier are left out."], "values": {"plasma_frequency_eV": 3.88, "rms_fermi_velocity_1e5_m_per_s": 3.81, "resistivity_times_mean_free_path_1e-16_ohm_m2": 13.2, "lowest_plasma_frequency_eV": 2.53, "highest_plasma_frequency_eV": 4.4, "resistivity_times_mean_free_path_along_best_axis_1e-16_ohm_m2": 10.3, "resistivity_times_mean_free_path_along_worst_axis_1e-16_ohm_m2": 30.3}, "structure": {"origin_choice": 2, "cell": {"a": 4.254, "c": 9.732}, "sites": [["La", "2c", 0.25, 0.25, 0.2423], ["Ni", "2a", 0.75, 0.25, 0], ["Ni", "2c", 0.25, 0.25, 0.6312], ["Al", "2b", 0.75, 0.25, 0.5], ["Al", "2c", 0.25, 0.25, 0.8856]], "relaxed_in": "r²SCAN", "starting_structure": "a calculated one from the Alexandria database"}, "ground_state": {"method": "r²SCAN", "program": "dft", "energy_above_hull_meV_per_atom": 75, "magnetic_order": "none"}, "notes_on_the_results": {"notes": ["The plasma frequency is 4.40 eV in the ab plane and 2.53 along c, with a root mean square of 3.88. On their own k-mesh, these sums have 0.70 states per eV and atom at the Fermi level.", "The resistivity times λ is 10.3 × 10⁻¹⁶ Ω m² in the ab plane and 30.3 along c, with a harmonic mean of 13.2."]}, "run_times": {"this_property": ["r²SCAN single point with band energies (10 atoms, 256 k-points, bands at 56 k-points): 12 s on 4 vCPUs (AMD EPYC).", "r²SCAN single point with band energies, 4 runs (10 atoms, 256 k-points): from 6 s (bands at 126 k-points) to 12 s (bands at 320 k-points) on 16 vCPUs (AMD EPYC), summing to 40 s.", "BoltzTraP2, band interpolation and Boltzmann transport, 3 runs (10 atoms, 9 bands): from 4 s (56 irreducible k-points) to 4 s (288 irreducible k-points) on 4 vCPUs (Intel Xeon), summing to 12 s.", "Together these used 12 vCPU-minutes."]}}